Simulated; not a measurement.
{"material": "amorphous SiO₂/largely crystalline HfO₂ with an oxide layer of 75% Sn and 25% Tm", "family": "dipole layers between amorphous silica and largely crystalline hafnia", "design": {"dopant": "Sn", "codopant": "Tm", "share": 25}, "added_cations_1e14_per_cm2": {"Sn": 5.44, "Tm": 1.81}, "method": "Learned potentials made this structure. NEP89 quenched the two films, and PET-MAD relaxed them, and then, with every mass set to 25 u, melted the middle of the stack at 5000 K, held it at 3200 K for 4.5 ps, cooled it to 1400 K in 9 ps and then to 100 K, and relaxed it. r²SCAN in our DFT code at 500 eV (PAW, Γ point, dipole correction) then relaxed it for up to 12 steps, towards 0.12 eV/Å. Atoms tagged 0 stayed where the potentials put them, and those tagged 2 moved as one body. The undoped stacks' and crystalline oxides' values were calculated beforehand in our DFT code, with the same PAW files. A threshold shift is the vacuum step of a blank, which is the same stack with a layer of HfO₂, less this stack's. The learned potential is poor for open 4f shells, so it melted Lu in place of Tm, and only the DFT relaxation tells the two apart. There Tm is trivalent, with its 4f electrons held in the core, so their levels are left out of the gap.", "check_against_measurements": "This method missed its check: for six elements, differences between mean shifts were 0.32 V off, where 0.25 was allowed and predicting no change gives 0.44. That supports a large change's direction, and not its size. The other quantities are unchecked. No measured shift was compared for Sn. No measured shift was compared for Tm.", "limits": "There is no silicon channel, gate metal or fixed charge, and the layer was put at the interface by hand. The potentials have no explicit long-range electrostatics. PET-MAD's energies favour large dipoles more than r²SCAN's do, so it probably exaggerates differences between layers. The slab's free faces can set its gap. The melt's height is fixed by an assumed volume for each oxide, which the added thickness mostly repeats.", "note": "This is one small glass. Its step scatters from glass to glass by 0.6 to 1.2 V, depending on the layer, so only the mean of many is a prediction. A state's shares are as our DFT code divides it among the atoms, and another division would give other shares.", "caution": "Some of these results are doubtful; see the notes after them.", "zero_of_the_shifts": "The blank only adds HfO₂ to HfO₂, which should shift nothing, yet its vacuum step lies 0.26 ± 0.05 V from that of the stack with no layer, for an unknown cause. So the zero of these shifts is unsure by about that much, and those from the blank were mostly more negative than the measured ones. This layer's mean shift is negative from the blank and positive from the stack with no layer, so the calculation doesn't show which way it moves a threshold.", "threshold_shift_of_all_cells_V": {"mean": -0.07, "standard_error": 0.075, "cells": 117, "mean_from_the_stack_with_no_layer": 0.19}, "left_out_of_the_mean_because": "the gap was under 0.2 eV", "r2SCAN": {"vacuum_step_hafnia_less_silica_eV": 0.064, "slab_gap_eV": 0.068, "highest_filled_state_shares": {"Si": 0.0, "O": 0.94, "Hf": 0.06, "Sn": 0.0, "Tm": 0.0}, "lowest_empty_state_shares": {"Si": 0.04, "O": 0.51, "Hf": 0.0, "Sn": 0.45, "Tm": 0.0}, "threshold_shift_V": -2.206, "largest_force_left_eV_per_angstrom": 0.177, "dopants": {"Sn": {"effective_coordination_number": 4.59, "oxygen_bond_angstrom": 2.002, "share_of_its_oxygens_on_Si": 0.71, "share_of_its_oxygens_on_Hf": 0.25}, "Tm": {"effective_coordination_number": 5.17, "oxygen_bond_angstrom": 2.196, "share_of_its_oxygens_on_Si": 0.7, "share_of_its_oxygens_on_Hf": 0.3}}, "Si_O_Si_bridges": 35, "oxygens_on_one_Si": 27, "O_O_bonds": 0}, "structure_from_the_learned_potentials": {"cell_angstrom": [10.5, 10.5, 29.0], "elements": "Si Si O O O Si O Si Si O O Si O O Si O O O O O O Si O O Si Si Si Si O O O Si O O O O Si O Si O O O O O Si O O O Si O O Si O Si O O Si O O O Si O Si O O O O O Si O Si O Hf O Hf O O O O O O O O O Hf Hf Hf Hf O O O O O O O Hf Hf Hf O O O O O Hf Hf O O O O Hf O Hf O O O Hf O Hf Hf O Hf O O Hf O O O O Hf Hf Hf O Hf O O O O O Hf O Hf O O O O Sn O Tm O O O Sn O O Sn O Tm O Sn O O O Sn O O Sn O", "tags": "11010011101110000100101101000010011000100000001101111100010111110011101111111111112121212122211211222122222122221212212212121221212111212111122211111111111111111111111", "positions_angstrom": [[9.38, 4.584, 18.279], [5.588, 7.441, 9.345], [6.332, 1.3, 5.032], [10.012, 3.063, 14.177], [5.314, 8.679, 8.239], [4.929, 1.329, 5.886], [6.0, 1.996, 11.548], [8.498, 4.145, 10.38], [10.218, 7.012, 16.811], [9.841, 3.925, 6.759], [8.45, 2.594, 10.843], [8.504, 2.454, 14.294], [1.923, 5.215, 9.574], [1.359, 10.039, 5.278], [8.41, 9.022, 7.226], [3.289, 8.158, 5.459], [5.456, 6.79, 6.255], [7.546, 5.112, 11.225], [3.045, 9.826, 7.471], [9.927, 9.384, 6.797], [4.337, 6.446, 9.823], [8.284, 3.799, 7.22], [5.854, 2.721, 20.318], [2.126, 4.93, 16.91], [10.483, 0.13, 5.924], [5.711, 9.645, 14.037], [7.74, 1.018, 5.806], [6.879, 6.454, 6.95], [4.402, 2.863, 5.966], [0.426, 1.409, 6.794], [2.812, 6.865, 15.328], [3.821, 6.833, 6.238], [3.861, 0.31, 5.195], [9.61, 9.459, 13.691], [7.362, 3.611, 14.317], [8.003, 7.577, 6.621], [0.567, 2.962, 7.185], [3.082, 6.84, 7.716], [0.953, 3.962, 10.031], [7.867, 2.301, 6.793], [8.279, 9.181, 8.818], [9.19, 0.723, 5.052], [6.716, 6.516, 8.569], [3.444, 5.372, 5.611], [4.472, 10.071, 8.245], [1.948, 3.514, 6.611], [10.064, 4.614, 10.533], [4.118, 0.062, 9.724], [2.856, 9.693, 5.841], [4.95, 1.429, 16.073], [3.402, 1.122, 12.152], [3.273, 5.721, 8.864], [6.014, 7.964, 10.778], [3.437, 6.013, 16.741], [8.104, 3.951, 8.812], [0.556, 2.949, 8.803], [3.469, 4.04, 6.561], [9.751, 3.739, 16.985], [7.447, 10.14, 6.588], [8.384, 1.489, 15.583], [4.806, 1.792, 12.629], [7.74, 0.014, 10.925], [0.237, 9.705, 12.565], [7.96, 6.65, 14.325], [3.98, 4.497, 8.066], [5.157, 0.792, 7.419], [1.754, 3.044, 11.08], [8.149, 1.44, 13.074], [7.562, 1.484, 11.577], [7.414, 4.981, 6.525], [8.652, 9.234, 10.465], [8.553, 7.825, 11.251], [7.435, 6.65, 19.827], [0.808, 7.546, 17.962], [7.579, 1.29, 19.801], [2.362, 0.064, 20.104], [9.437, 7.6, 20.239], [6.783, 4.986, 16.974], [6.814, 8.75, 13.231], [4.346, 8.845, 14.117], [0.838, 0.681, 12.644], [1.512, 2.094, 18.079], [2.346, 9.547, 23.96], [5.792, 5.409, 19.958], [2.344, 2.863, 22.434], [2.402, 3.852, 18.755], [5.844, 8.112, 22.44], [5.939, 3.986, 18.521], [4.094, 6.709, 21.954], [7.887, 0.088, 17.982], [9.346, 9.543, 23.964], [7.594, 9.231, 22.147], [2.344, 1.487, 23.907], [0.286, 4.679, 19.185], [3.819, 10.481, 18.136], [4.096, 0.198, 23.531], [2.303, 9.222, 18.469], [3.089, 1.374, 16.718], [2.345, 6.737, 23.909], [0.594, 9.23, 22.144], [0.597, 6.71, 21.953], [8.05, 4.625, 19.232], [0.594, 3.98, 22.141], [5.844, 2.864, 22.434], [7.596, 0.196, 23.533], [2.342, 4.296, 23.961], [7.593, 6.711, 21.953], [0.496, 10.095, 18.42], [4.093, 1.46, 21.95], [7.595, 5.447, 23.533], [0.597, 1.459, 21.948], [9.345, 2.863, 22.434], [4.158, 5.14, 18.151], [5.846, 4.292, 23.963], [7.51, 7.978, 18.464], [4.094, 5.447, 23.535], [7.596, 1.459, 21.95], [9.088, 9.178, 18.622], [0.595, 5.446, 23.532], [9.345, 6.734, 23.907], [0.594, 1.205, 19.801], [4.095, 3.981, 22.146], [2.335, 7.93, 20.17], [9.345, 8.113, 22.438], [5.906, 0.192, 19.989], [4.098, 9.233, 22.143], [9.345, 1.483, 23.903], [9.188, 10.438, 20.158], [2.346, 8.113, 22.437], [4.213, 1.132, 19.854], [0.596, 0.198, 23.53], [5.485, 0.666, 13.611], [4.167, 6.625, 19.744], [1.715, 4.565, 13.8], [5.844, 9.541, 23.968], [5.732, 7.817, 20.363], [9.345, 4.294, 23.961], [2.286, 2.648, 20.389], [0.66, 4.149, 15.495], [6.98, 2.332, 18.064], [0.753, 6.55, 19.865], [5.846, 1.481, 23.901], [7.595, 3.981, 22.144], [5.842, 6.732, 23.909], [4.202, 3.159, 13.295], [2.489, 8.704, 14.7], [10.212, 9.576, 10.989], [3.685, 5.203, 13.718], [9.418, 8.409, 16.423], [9.282, 6.178, 17.837], [2.276, 9.932, 16.211], [7.046, 6.857, 12.092], [4.533, 5.275, 15.651], [2.481, 5.433, 20.079], [2.29, 0.763, 10.441], [4.076, 2.635, 18.322], [1.82, 2.46, 13.177], [0.12, 6.148, 15.562], [6.619, 5.265, 15.053], [3.528, 7.388, 17.799], [6.651, 9.662, 15.467], [2.021, 2.438, 15.393], [8.279, 8.571, 14.734], [5.686, 5.921, 13.282], [1.475, 8.661, 13.016], [6.795, 0.99, 16.573], [9.42, 2.441, 20.223]]}, "structure_after_r2SCAN": {"cell_angstrom": [10.5, 10.5, 29.0], "elements": "Si Si O O O Si O Si Si O O Si O O Si O O O O O O Si O O Si Si Si Si O O O Si O O O O Si O Si O O O O O Si O O O Si O O Si O Si O O Si O O O Si O Si O O O O O Si O Si O Hf O Hf O O O O O O O O O Hf Hf Hf Hf O O O O O O O Hf Hf Hf O O O O O Hf Hf O O O O Hf O Hf O O O Hf O Hf Hf O Hf O O Hf O O O O Hf Hf Hf O Hf O O O O O Hf O Hf O O O O Sn O Tm O O O Sn O O Sn O Tm O Sn O O O Sn O O Sn O", "tags": "11010011101110000100101101000010011000100000001101111100010111110011101111111111112121212122211211222122222122221212212212121221212111212111122211111111111111111111111", "positions_angstrom": [[9.55, 4.742, 18.078], [5.645, 7.449, 9.376], [6.332, 1.3, 5.032], [10.382, 2.996, 14.092], [5.314, 8.679, 8.239], [4.929, 1.329, 5.886], [6.236, 2.046, 11.493], [8.602, 4.186, 10.353], [10.445, 7.139, 16.648], [9.841, 3.925, 6.759], [8.676, 2.635, 10.795], [8.815, 2.528, 14.235], [2.004, 5.211, 9.608], [1.359, 10.039, 5.278], [8.41, 9.022, 7.226], [3.289, 8.158, 5.459], [5.456, 6.79, 6.255], [7.686, 5.193, 11.169], [3.045, 9.826, 7.471], [9.927, 9.384, 6.797], [4.372, 6.482, 9.829], [8.284, 3.799, 7.22], [6.044, 2.792, 20.213], [2.357, 5.047, 16.774], [10.483, 0.13, 5.924], [5.988, 9.771, 13.994], [7.74, 1.018, 5.806], [6.879, 6.454, 6.95], [4.402, 2.863, 5.966], [0.426, 1.409, 6.794], [3.061, 6.962, 15.186], [3.821, 6.833, 6.238], [3.861, 0.31, 5.195], [9.925, 9.589, 13.466], [7.787, 3.783, 14.16], [8.003, 7.577, 6.621], [0.567, 2.962, 7.185], [3.082, 6.84, 7.716], [1.032, 3.962, 9.978], [7.867, 2.301, 6.793], [8.279, 9.181, 8.818], [9.19, 0.723, 5.052], [6.716, 6.516, 8.569], [3.444, 5.372, 5.611], [4.472, 10.071, 8.245], [1.948, 3.514, 6.611], [10.189, 4.636, 10.53], [3.954, 0.075, 9.722], [2.856, 9.693, 5.841], [5.213, 1.494, 16.002], [3.698, 1.246, 12.267], [3.326, 5.744, 8.868], [6.121, 7.977, 10.784], [3.69, 6.11, 16.68], [8.104, 3.951, 8.812], [0.556, 2.949, 8.803], [3.469, 4.04, 6.561], [9.962, 3.869, 16.79], [7.447, 10.14, 6.588], [8.622, 1.585, 15.517], [5.132, 1.958, 12.686], [8.002, 0.069, 10.895], [0.515, 9.639, 12.3], [8.196, 6.79, 14.186], [3.98, 4.497, 8.066], [5.157, 0.792, 7.419], [1.963, 2.934, 10.897], [8.429, 1.502, 13.024], [7.805, 1.532, 11.553], [7.414, 4.981, 6.525], [8.817, 9.253, 10.394], [8.742, 7.867, 11.202], [7.629, 6.755, 19.752], [0.956, 7.633, 17.871], [7.824, 1.334, 19.732], [2.574, 0.138, 20.013], [9.651, 7.645, 20.116], [7.016, 4.944, 16.842], [7.08, 8.911, 13.125], [4.593, 9.011, 13.978], [1.174, 0.669, 12.112], [1.712, 2.209, 17.96], [2.554, 9.624, 23.869], [6.002, 5.478, 19.869], [2.552, 2.94, 22.343], [2.596, 3.932, 18.675], [6.051, 8.188, 22.349], [6.141, 4.042, 18.459], [4.302, 6.785, 21.863], [8.157, 0.159, 17.903], [9.553, 9.62, 23.874], [7.802, 9.307, 22.056], [2.551, 1.563, 23.816], [0.465, 4.845, 18.967], [4.01, 10.562, 18.031], [4.304, 0.274, 23.441], [2.501, 9.309, 18.412], [3.357, 1.473, 16.676], [2.552, 6.814, 23.819], [0.802, 9.307, 22.053], [0.805, 6.786, 21.862], [8.268, 4.77, 19.087], [0.802, 4.057, 22.051], [6.052, 2.94, 22.344], [7.803, 0.273, 23.442], [2.55, 4.372, 23.87], [7.8, 6.787, 21.863], [0.725, 10.195, 18.298], [4.301, 1.536, 21.86], [7.803, 5.523, 23.442], [0.805, 1.535, 21.858], [9.552, 2.939, 22.343], [4.365, 5.226, 18.062], [6.054, 4.368, 23.872], [7.75, 8.056, 18.355], [4.302, 5.524, 23.444], [7.804, 1.535, 21.859], [9.35, 9.225, 18.543], [0.803, 5.523, 23.441], [9.553, 6.81, 23.816], [0.802, 1.289, 19.71], [4.303, 4.058, 22.055], [2.541, 8.003, 20.069], [9.552, 8.189, 22.347], [6.12, 0.257, 19.88], [4.305, 9.31, 22.052], [9.552, 1.559, 23.812], [9.424, 10.474, 20.08], [2.553, 8.19, 22.346], [4.448, 1.205, 19.791], [0.803, 0.274, 23.439], [5.819, 0.816, 13.611], [4.382, 6.698, 19.686], [1.926, 4.633, 13.624], [6.052, 9.618, 23.878], [5.926, 7.899, 20.246], [9.553, 4.37, 23.87], [2.479, 2.735, 20.28], [0.905, 4.33, 15.446], [7.228, 2.408, 18.004], [0.98, 6.626, 19.813], [6.053, 1.558, 23.811], [7.803, 4.058, 22.053], [6.05, 6.809, 23.818], [4.514, 3.329, 13.264], [2.754, 8.794, 14.602], [10.454, 9.511, 10.741], [3.897, 5.386, 13.675], [9.698, 8.56, 16.236], [9.397, 6.269, 17.489], [2.475, 10.073, 16.027], [7.261, 6.937, 12.094], [4.79, 5.421, 15.583], [2.68, 5.497, 19.995], [2.566, 1.002, 10.706], [4.284, 2.72, 18.223], [1.986, 2.57, 13.287], [0.416, 6.314, 15.377], [6.895, 5.339, 14.972], [3.717, 7.482, 17.687], [6.93, 9.743, 15.398], [2.327, 2.605, 15.332], [8.569, 8.724, 14.587], [5.927, 5.996, 13.251], [1.807, 8.755, 12.827], [7.054, 1.066, 16.538], [9.636, 2.508, 20.101]]}, "notes_on_the_results": {"known_limit": "Where our DFT code holds a lanthanide's 4f shell in the core, it uses pslibrary's PAW files with an added f projector. That projector was set by agreement with VASP, so a repeat in VASP isn't wholly independent. "}, "run_times": ["melt and quench of 2 cells with the learned potential PET-MAD, 64 runs (167 atoms): 2,134 to 5,450 s each on 4 vCPUs (AMD EPYC, Intel Xeon).", "r²SCAN relaxation in our DFT code, 127 runs (167 atoms): 148 to 1,973 s each on 16 vCPUs (AMD EPYC, Intel Xeon).", "HSE06 single point in our DFT code, 4 runs (167 atoms): 492 to 807 s each on 16 vCPUs (AMD EPYC)."]}